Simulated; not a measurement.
{"fragment": "NO", "formula": "NO", "face": "Rh(111)", "about": "Part of a network of reactions for the thermal atomic layer deposition of Rh on itself. The slab was cut from the crystal at rev-vdW-DF2's lattice (a = 3.811 Å), and is 6.6 Å thick, with its lowest 50% of atoms held. In rev-vdW-DF2's tests of this slab with Cl, CO and an adatom, a finer k-mesh than the energies' moved an energy of adsorption by up to 0.01 eV (0.6%), a wider cell (where the site was the same) by 0.04 eV (2.1%), and more held layers by 0.06 eV (3.0%), where the percentages are of those energies' mean size. The clean slab has no moment in rev-vdW-DF2, but r²SCAN+rVV10 has a magnetic state that is 3 meV an atom lower, which isn't used.", "method": "Plane-wave PAW DFT. rev-vdW-DF2 made the structures and vibrations, from starts that learned potentials proposed, and r²SCAN+rVV10, optB88-vdW and RPBE are single points on those structures. optB88-vdW is close kin to rev-vdW-DF2, so their agreement shows little, and RPBE has no dispersion, so it binds large fragments too weakly. A star marks what is adsorbed. Each fragment is alone in its cell on a clean face, where a film that grows is crowded and rough. Energies are electronic, with no zero-point energy unless they say so. The slab is Rh64, with its lowest 32 atoms held, in a cell of 1.01 nm² by 22.5 Å, with a dipole correction. Its k-mesh is 2×2 shifted for structures and 3×3 shifted for energies, which are extrapolated from a Gaussian smearing of 0.2 eV. Each energy had a search for lower electronic states. rev-vdW-DF2's also tested for a magnet, and the other methods have spin only where it found one. Free molecules and solids were relaxed in rev-vdW-DF2 too, in cells and meshes of their own, and each method has one cutoff for them and the slab. Atoms count as bonded within 1.22 times the sum of their covalent radii plus 0.1 Å, and hollows of different stacking aren't told apart. Wavenumbers are with the slab held still, so by the reduced mass the stretch of a bond to one of its atoms is too low, by up to about half where that atom is much the lighter.", "search": "The learned potential PET-MAD relaxed 40 starts, which were made by docking it at random sites. It then tried 16 changes to the lowest. Another learned potential relaxed 48 more starts. DFT relaxed 3 of the proposed structures.", "known_errors": ["Against 9 binding energies of H, O and small molecules on Ru, Rh and Ir, derived from measurements, the mean absolute error was 0.33 eV (29% of the mean size) in rev-vdW-DF2, 0.49 (43%) in r²SCAN+rVV10, 0.33 (29%) in optB88-vdW and 0.29 (25%) in RPBE. In rev-vdW-DF2, all of them were too strong. RPBE's error is mostly that of NH₃ and two alkanes, which it binds too weakly or not at all. In rev-vdW-DF2, 7 differences between them of over 0.2 eV (0.61 on average) were 25% off, and 100% had the right sign. So rev-vdW-DF2 missed our pass mark (0.2 eV and 25%, with differences under 50% off and 85% right in sign). Trends between faces are barely tested. No measured case had a halogen, a precursor or a large ligand, or was on Mo or a compound.", "A random 75 early fragments were searched again, about three times as hard and from another seed. In rev-vdW-DF2 that found a state over 0.1 eV lower (3% of a mean formation energy) in 6 of them, by at most 0.8 eV. The larger ones among them had had about 50 to 65 starts on PET-MAD, where later ones have 112."], "adsorption_energy_eV": {"reaction": "NO(g) → NO*", "unpaired_electrons_in_the_gas": 1, "rev-vdW-DF2": -2.68, "r²SCAN+rVV10": -2.76, "optB88-vdW": -2.6, "RPBE": -2.01, "range": "0.75 eV, 30% of their mean size (0.16 eV without RPBE)", "signs": "agree"}, "formation_energy_eV": {"reaction": "NH3(g) + H2O(g) → NO* + 2.5 H2(g)", "rev-vdW-DF2": 1.53, "r²SCAN+rVV10": 1.7, "optB88-vdW": 1.49, "RPBE": 2.09, "range": "0.60 eV, 35% of their mean size (0.21 eV without RPBE)", "signs": "agree"}, "desorption": {"about": "Whole, by detailed balance with an ideal gas, assuming that every collision sticks with no barrier, on 15 sites a nm². It may react sooner. The adsorbate's atoms vibrate harmonically on a rigid slab, with imaginary modes and those under 50 cm⁻¹ raised to that, which understates the entropy of what is loosely bound.", "°C": [200, 300, 400], "rev-vdW-DF2_zero_point_change_on_adsorbing_eV": 0.07, "free_energy_of_adsorption_at_10_Pa_eV": {"rev-vdW-DF2": [-1.44, -1.18, -0.94], "r²SCAN+rVV10": [-1.51, -1.26, -1.01], "optB88-vdW": [-1.36, -1.1, -0.86], "RPBE": [-0.76, -0.51, -0.26]}, "log10_rate_constant_per_s": {"rev-vdW-DF2": [-11.1, -6.3, -2.9], "r²SCAN+rVV10": [-12.0, -7.0, -3.5], "optB88-vdW": [-10.3, -5.6, -2.3], "RPBE": [-4.0, -0.4, 2.1], "range": [8.0, 6.6, 5.6], "range_without_RPBE": [1.7, 1.4, 1.2]}}, "in_rev-vdW-DF2": {"bonded": "N to 3 Rh", "bonds_to_the_slab_Å": {"N1–Rh(s)": [2.02, 2.02, 2.02]}, "own_bonds_Å": {"N1–O2": 1.21}, "bader_charge_e": -0.48, "bader_charges_e": {"N1": -0.09, "O2": -0.38}, "work_function_eV": {"clean": 5.43, "with_it": 5.64}, "d_band_centre_of_the_bonded_atoms_when_clean_eV": -1.77, "largest_move_of_a_slab_atom_Å": 0.1, "wavenumbers_cm-1": "156 157 337 410 411 1485", "poses_and_their_eV_above_it_on_the_structures_mesh": [["N to 3 Rh", 0.0], ["N to 3 Rh", 0.06]], "structure_Å": "N1 0.00 0.00 1.34; O2 0.00 0.00 2.55; Rh(s) -1.38 -0.79 0.09; Rh(s) 1.38 -0.80 0.09; Rh(s) -0.01 1.59 0.09"}, "run_times": ["a search for a fragment's poses with the learned potential PET-MAD (66 atoms): 104 s on 16 vCPUs (AMD EPYC).", "relaxations with a learned potential, and not DFT (66 atoms): 13 s on one shared H100.", "rev-vdW-DF2 relaxation of a slab, 4 runs (64 to 66 atoms): 27 to 69 s each on 16 vCPUs (AMD EPYC).", "rev-vdW-DF2 single point on a slab, with a search for lower electronic states, 3 runs (64 to 66 atoms): 21 to 254 s each on 16 vCPUs (AMD EPYC).", "r²SCAN+rVV10 single point on a slab, with a search for lower electronic states, 2 runs (64 to 66 atoms): 103 to 115 s each on 16 vCPUs (AMD EPYC).", "optB88-vdW single point on a slab, with a search for lower electronic states, 2 runs (64 to 66 atoms): 36 to 43 s each on 16 vCPUs (AMD EPYC).", "RPBE single point on a slab, with a search for lower electronic states, 2 runs (64 to 66 atoms): 26 to 29 s each on 16 vCPUs (AMD EPYC).", "rev-vdW-DF2 force constants of an adsorbate by finite differences in the DFT code (66 atoms): 114 s on 16 vCPUs (AMD EPYC)."]}